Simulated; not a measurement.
{"series": "Ions by the loss of PH3 from Ru(CO)ₙ(PH3), in the gas", "what_changes": "the number of CO ligands, n", "about": "These values are gathered from the members' own records, and the series may have further members that aren't given here. A pair of members is compared in the methods that have both. The methods disagree on it if two put it in opposite orders, each by more than any stated margin, and it's otherwise too close to tell if one is within that margin. Signs are counted likewise. A percentage is null where the mean size is within the margin. Agreement between methods doesn't show that they're right.", "quantities": [{"quantity": "the threshold at 0 K of dissociative ionisation, in eV", "methods_and_checks": ["A threshold is the least energy that an electron has to bring for the parts at rest, with no barrier or resonance calculated, and a negative one means that the step gives out energy. Single points in PySCF, in a triple-zeta basis with diffuse functions (quadruple zeta for CCSD(T)), on ωB97X-D3(BJ) structures, with a shared spin–orbit shift and, unless the value is vertical, zero-point energy. A member may never have been made. Each ion has the lowest form that any start reached. Other isomers weren't searched for, and may lie lower. The check that follows covers only the members that are marked as within it. On 16 measured thresholds of dissociative ionisation (of halomethanes, three hydrides and three carbonyls), ωB97M-V is off by a mean of 0.25 eV (2.1%), which passes the limit of 3% that was set beforehand, as do its trends."], "members": [{"member": "e⁻ + Ru(PH3) → Ru⁺ + PH3 + 2 e⁻", "note": "One start of Ru(PH3) rearranged or fell apart, and ended 0.2 eV lower in the search's def2-SVP. The values are for the intact form. One determinant may give only part of the spin–orbit lowering of the free Ru⁺, so thresholds that produce it may be too high.", "ωB97M-V": 8.14, "PBE0-D3(BJ)": 8.4, "r²SCAN-D4": 8.64, "B2GP-PLYP-D3(BJ)": 8.4, "CCSD(T)": 8.36}, {"member": "e⁻ + Ru(CO)(PH3) → Ru(CO)⁺ + PH3 + 2 e⁻", "note": "The methods disagree on the spin of Ru(CO)(PH3): the singlet is lower in r²SCAN-D4 and B2GP-PLYP-D3(BJ), by up to 0.29 eV. The relaxed Ru(CO)(PH3) is taken as the triplet in every method.", "ωB97M-V": 8.62, "PBE0-D3(BJ)": 8.94, "r²SCAN-D4": 9.16, "B2GP-PLYP-D3(BJ)": 9.06, "CCSD(T)": 8.81}, {"member": "e⁻ + Ru(CO)2(PH3) → Ru(CO)2⁺ + PH3 + 2 e⁻", "note": "ωB97M-V is 0.51 eV from CCSD(T) for this value, so the main value is unsure.", "ωB97M-V": 8.55, "PBE0-D3(BJ)": 8.9, "r²SCAN-D4": 9.04, "B2GP-PLYP-D3(BJ)": 9.4, "CCSD(T)": 9.06}, {"member": "e⁻ + Ru(CO)3(PH3) → Ru(CO)3⁺ + PH3 + 2 e⁻", "note": "ωB97M-V is 0.48 eV from CCSD(T) for this value, so the main value is unsure. CCSD(T) is unsure, since its triples move it by 0.66 eV for this value.", "ωB97M-V": 8.64, "PBE0-D3(BJ)": 9.09, "r²SCAN-D4": 9.29, "B2GP-PLYP-D3(BJ)": 9.57, "CCSD(T)": 9.13}, {"member": "e⁻ + Ru(CO)4(PH3) → Ru(CO)4⁺ + PH3 + 2 e⁻", "note": "ωB97M-V lies 0.43 eV outside the other functionals' range for this value, so the main value is unsure. In smaller compounds of transition metals where it did so, CCSD(T) usually lay towards the others.", "ωB97M-V": 8.34, "PBE0-D3(BJ)": 8.77, "r²SCAN-D4": 8.97, "B2GP-PLYP-D3(BJ)": 9.19}], "agreement": {"margin": 0.05, "all methods": {"on_each_member's_sign": {"agree": 5, "disagree": 0}, "on_each_pair's_order": {"agree": 7, "disagree": 2, "too_close_to_tell": 1}}, "PBE0-D3(BJ) against ωB97M-V": {"on_each_member's_sign": {"agree": 5, "disagree": 0}, "on_each_pair's_order": {"agree": 8, "disagree": 0, "too_close_to_tell": 2}, "mean_difference": 0.362, "mean_absolute_difference_as_percent_of_the_mean_size": 4.3, "mean_absolute_difference_in_changes_between_members_as_percent_of_their_mean_size": 38.3}, "r²SCAN-D4 against ωB97M-V": {"on_each_member's_sign": {"agree": 5, "disagree": 0}, "on_each_pair's_order": {"agree": 9, "disagree": 0, "too_close_to_tell": 1}, "mean_difference": 0.562, "mean_absolute_difference_as_percent_of_the_mean_size": 6.6, "mean_absolute_difference_in_changes_between_members_as_percent_of_their_mean_size": 35.2}, "B2GP-PLYP-D3(BJ) against ωB97M-V": {"on_each_member's_sign": {"agree": 5, "disagree": 0}, "on_each_pair's_order": {"agree": 7, "disagree": 2, "too_close_to_tell": 1}, "mean_difference": 0.666, "mean_absolute_difference_as_percent_of_the_mean_size": 7.9, "mean_absolute_difference_in_changes_between_members_as_percent_of_their_mean_size": 136.7}, "CCSD(T) against ωB97M-V": {"on_each_member's_sign": {"agree": 4, "disagree": 0}, "on_each_pair's_order": {"agree": 4, "disagree": 1, "too_close_to_tell": 1}, "mean_difference": 0.353, "mean_absolute_difference_as_percent_of_the_mean_size": 4.2, "mean_absolute_difference_in_changes_between_members_as_percent_of_their_mean_size": 78.3}}}, {"quantity": "the threshold at 0 K of dissociative attachment, with the electron on what remains, in eV", "methods_and_checks": ["A threshold is the least energy that an electron has to bring for the parts at rest, with no barrier or resonance calculated, and a negative one means that the step gives out energy. Single points in PySCF, in a triple-zeta basis with diffuse functions (quadruple zeta for CCSD(T)), on ωB97X-D3(BJ) structures, with a shared spin–orbit shift and, unless the value is vertical, zero-point energy. A member may never have been made. Each ion has the lowest form that any start reached. Other isomers weren't searched for, and may lie lower. Thresholds of attachment aren't checked against measurements."], "members": [{"member": "e⁻ + Ru(PH3) → Ru⁻ + PH3", "note": "One start of Ru(PH3) rearranged or fell apart, and ended 0.2 eV lower in the search's def2-SVP. The values are for the intact form. One determinant may give only part of the spin–orbit lowering of the free Ru⁻, so thresholds that produce it may be too high.", "ωB97M-V": 0.31, "PBE0-D3(BJ)": 0.31, "r²SCAN-D4": 0.28, "B2GP-PLYP-D3(BJ)": 0.38, "CCSD(T)": 0.12}, {"member": "e⁻ + Ru(CO)(PH3) → Ru(CO)⁻ + PH3", "note": "The methods disagree on the spin of Ru(CO)(PH3): the singlet is lower in r²SCAN-D4 and B2GP-PLYP-D3(BJ), by up to 0.29 eV. The relaxed Ru(CO)(PH3) is taken as the triplet in every method. ωB97M-V is 0.36 eV from CCSD(T) for this value, so the main value is unsure. Its own record has more doubts.", "ωB97M-V": 0.31, "PBE0-D3(BJ)": 0.32, "r²SCAN-D4": 0.17, "B2GP-PLYP-D3(BJ)": 0.31, "CCSD(T)": -0.05}, {"member": "e⁻ + Ru(CO)2(PH3) → Ru(CO)2⁻ + PH3", "ωB97M-V": 0.16, "PBE0-D3(BJ)": 0.09, "r²SCAN-D4": -0.06, "B2GP-PLYP-D3(BJ)": 0.2, "CCSD(T)": 0.1}, {"member": "e⁻ + Ru(CO)3(PH3) → Ru(CO)3⁻ + PH3", "ωB97M-V": -0.1, "PBE0-D3(BJ)": -0.19, "r²SCAN-D4": -0.4, "B2GP-PLYP-D3(BJ)": -0.22, "CCSD(T)": -0.19}, {"member": "e⁻ + Ru(CO)4(PH3) → Ru(CO)4⁻ + PH3", "ωB97M-V": -0.5, "PBE0-D3(BJ)": -0.64, "r²SCAN-D4": -0.87, "B2GP-PLYP-D3(BJ)": -0.56}], "agreement": {"margin": 0.05, "all methods": {"on_each_member's_sign": {"agree": 3, "disagree": 1, "too_close_to_tell": 1}, "on_each_pair's_order": {"agree": 7, "disagree": 1, "too_close_to_tell": 2}}, "PBE0-D3(BJ) against ωB97M-V": {"on_each_member's_sign": {"agree": 5, "disagree": 0}, "on_each_pair's_order": {"agree": 9, "disagree": 0, "too_close_to_tell": 1}, "mean_difference": -0.058, "mean_absolute_difference_as_percent_of_the_mean_size": 22.5, "mean_absolute_difference_in_changes_between_members_as_percent_of_their_mean_size": 19.2}, "r²SCAN-D4 against ωB97M-V": {"on_each_member's_sign": {"agree": 4, "disagree": 1}, "on_each_pair's_order": {"agree": 9, "disagree": 0, "too_close_to_tell": 1}, "mean_difference": -0.212, "mean_absolute_difference_as_percent_of_the_mean_size": 76.8, "mean_absolute_difference_in_changes_between_members_as_percent_of_their_mean_size": 41.4}, "B2GP-PLYP-D3(BJ) against ωB97M-V": {"on_each_member's_sign": {"agree": 5, "disagree": 0}, "on_each_pair's_order": {"agree": 9, "disagree": 0, "too_close_to_tell": 1}, "mean_difference": -0.014, "mean_absolute_difference_as_percent_of_the_mean_size": 21.0, "mean_absolute_difference_in_changes_between_members_as_percent_of_their_mean_size": 23.6}, "CCSD(T) against ωB97M-V": {"on_each_member's_sign": {"agree": 3, "disagree": 0, "too_close_to_tell": 1}, "on_each_pair's_order": {"agree": 3, "disagree": 1, "too_close_to_tell": 2}, "mean_difference": -0.175, "mean_absolute_difference_as_percent_of_the_mean_size": 79.5, "mean_absolute_difference_in_changes_between_members_as_percent_of_their_mean_size": 72.5}}}]}